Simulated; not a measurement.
{"formula": "AgSnSeF", "space_group": "P4/nmm", "property": "orbital make-up of the electronic states", "method": {"name": "r²SCAN, with Löwdin's projections of the states", "program": "our DFT code", "known_error": "In our tests on 61 crystals, our DFT code and VASP agreed within 0.05 eV on a centre and 1 point on a share nine times in ten, but another choice of orbitals often changes a share by 10 to 60% of itself, and typically moves a centre by 0.1 eV, or by 0.3 for an early metal's d and 0.7 for a metal's p."}, "notes": ["Our DFT code projects the states on free atoms' orbitals, made orthogonal by Löwdin's method, and our own script averages over energy, so counts and shares are approximate.", "A shell's centre is the mean energy of the middle 80% of its filled states, over all its element's atoms, and its marks are the means around their 10% and 90% points. Its count includes its share of the bonds, so a formally empty shell has one too.", "What a shell has below the lowest energy that is counted, as in the 2s bands of N, O and F, is left out, so its count can be short.", "Energies are from the valence-band top, and states are counted down to −12 eV, or −17 for Sn 5s. A shell may have gaps between its marks, so its centre is a mean and needn't be a level. Weight in a distant band can pull a mark far out, and the centre too.", "The shares of the highest filled and the lowest empty state are means over any states that are degenerate with them. Those within 0.3 eV can differ, since a flatter band nearby can outweigh that state.", "The rest of the states lies in shells that aren't named, such as most elements' outer s, or in no orbital, as between the atoms. Most metals' empty p shells aren't projected on, so their neighbours' counts and shares take in part of that weight.", "These states are calculated without spin–orbit coupling, which would split Se 4p and Sn 5p.", "The remaining notes are on the crystal's structure and ground state.", "r²SCAN puts Cu's and Ag's filled d levels too high, so such a compound's gap is typically 0.6 to 1.1 eV too narrow, and can close."], "values": {"filled_shells": {"Ag 4d": {"electrons_per_atom": 9.8, "centre_eV": -4.09, "lower_mark_eV": -5.2, "upper_mark_eV": -2.4}, "Sn 5s": {"electrons_per_atom": 1.9, "centre_eV": -5.56, "lower_mark_eV": -8.2, "upper_mark_eV": -1.2}, "Sn 5p": {"electrons_per_atom": 1.0, "centre_eV": -4.35, "lower_mark_eV": -6.5, "upper_mark_eV": -1.2}, "Se 4p": {"electrons_per_atom": 4.7, "centre_eV": -2.71, "lower_mark_eV": -5.7, "upper_mark_eV": -0.7}, "F 2p": {"electrons_per_atom": 5.6, "centre_eV": -5.75, "lower_mark_eV": -7.6, "upper_mark_eV": -4.0}}, "shares_within_0.3_eV_of_the_valence_band_top_percent": {"Se 4p": 63, "Sn 5s": 14, "Ag 4d": 13, "Sn 5p": 4, "F 2p": 3, "the rest": 3}, "shares_within_0.3_eV_of_the_conduction_band_bottom_percent": {"Sn 5p": 53, "Se 4p": 11, "F 2p": 3, "Sn 5s": 1, "Ag 4d": 1, "the rest": 30}, "shares_of_the_highest_filled_state_percent": {"Se 4p": 66, "Sn 5s": 14, "Ag 4d": 12, "Sn 5p": 3, "F 2p": 3, "the rest": 2}, "shares_of_the_lowest_empty_state_percent": {"Sn 5p": 73, "Se 4p": 13, "the rest": 14}}, "structure": {"origin_choice": 2, "cell": {"a": 4.059, "c": 9.476}, "sites": [["Ag", "2a", 0.75, 0.25, 0], ["Sn", "2c", 0.25, 0.25, 0.3452], ["Se", "2c", 0.25, 0.25, 0.7984], ["F", "2b", 0.75, 0.25, 0.5]], "relaxed_in": "r²SCAN", "starting_structure": "a calculated one from the Open Quantum Materials Database"}, "ground_state": {"method": "r²SCAN", "program": "our DFT code", "energy_above_hull_meV_per_atom": 87, "magnetic_order": "none"}, "run_times": {"this_property": ["Our DFT code, r²SCAN single point with density of states (8 atoms, 108 k-points, 1,176-point k-mesh for the density of states): 8 s on 16 vCPUs (AMD EPYC)."]}}